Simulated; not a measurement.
{"formula": "Ag2W2O7", "space_group": "P-1", "property": "relaxed structure and formation energy", "method": {"name": "r²SCAN", "program": "our DFT code", "known_error": "On oxides and halides in our tests, it missed measured formation enthalpies by 0.07 eV per atom and volumes by 1% on average. Its competing phases and elements may have used any of our builds. Put on one zero, their energies agreed within 0.13 meV per atom in nine of ten, but about one magnetic run in fifty ended in another state."}, "notes": ["A learned potential took the relaxation's first steps, and DFT finished it. No distortion of lower symmetry was looked for, except any that an order of spins or orbitals brings, so the crystal may be unstable against one.", "The values with spin–orbit coupling rest on a further run, with no atom moved. All the others leave it out. In our tests on six compounds, our DFT code and VASP differed by 0.01 eV per atom on average in the coupling's effect on the formation energy.", "The hull is built from a list of measured and predicted phases of these elements, in the same method. Most of those were relaxed by a learned potential and then loosely by DFT, which in a few left the potential's cell as it was.", "In our tests the cohesive energies of 22 transition metals missed by 0.4 eV per atom on average, and a compound carries its elements' errors in proportion.", "A label such as Ag1 counts that element's sites, in the structure's order.", "The formation energy is relative to fcc Ag, bcc W and O₂ molecules.", "Our list of phases has no other structure of this formula, so none was compared.", "r²SCAN puts Cu's and Ag's filled d levels too high, so such a compound's gap is typically 0.8 to 1.5 eV too narrow, and can close."], "values": {"formation_energy_eV_per_atom": -1.746, "energy_above_hull_meV_per_atom": 0, "cohesive_energy_eV_per_atom": 5.52, "band_gap_eV": 1.81, "gap_is_direct": false, "least_direct_gap_eV": 1.88, "density_g_per_cm3": 7.68, "volume_Å3_per_atom": 13.66, "magnetic_order": "none", "formation_energy_with_spin_orbit_eV_per_atom": -1.734, "band_gap_with_spin_orbit_eV": 1.78, "least_direct_gap_with_spin_orbit_eV": 1.84, "dimensions_of_bonding": 3, "is_polar": false, "nearest_neighbours_Å": {"W–O": 1.71, "Ag–O": 2.2}, "neighbours": {"Ag1": "5 O (3 at 2.20 to 2.37 and 2 at 2.79 to 2.84 Å) and 2 Ag at 2.93 and 3.06 Å [1 more O at 3.13 Å]", "Ag2": "5 O (4 at 2.27 to 2.56 and 1 at 2.96 Å) and 3 Ag (1 at 2.93, 1 at 3.06 and 1 at 3.09 Å) [1 more O at 3.23 Å]", "W1": "6 O (5 at 1.71 to 2.04 and 1 at 2.35 Å) [WO₆ octahedron, uneven bonds, angles 75 to 103°]", "W2": "6 O at 1.74 to 2.28 Å [WO₆ octahedron, uneven bonds, angles 72 to 104°]", "O1": "2 W at 1.93 and 2.04 Å (106° apart) and 1 Ag at 2.27 Å", "O2": "3 W (1 at 1.98, 1 at 2.16 and 1 at 2.35 Å) and 1 Ag at 2.25 Å", "O3": "1 W at 1.74 Å and 2 Ag at 2.38 and 2.79 Å", "O4": "1 W at 1.71 Å and 1 Ag at 2.37 Å (W–O–Ag 147°)", "O5": "2 W at 1.83 and 2.28 Å and 2 Ag at 2.31 and 2.84 Å", "O6": "1 W at 1.77 Å and 3 Ag (1 at 2.20, 1 at 2.56 and 1 at 2.96 Å)", "O7": "2 W at 1.87 and 1.92 Å (162° apart)"}, "shortest_distances_of_other_pairs_Å": {"W–W": 3.16, "Ag–W": 3.61}, "lowest_mixture_of_other_formulas": [{"formula": "Ag2WO4", "space_group": "Pnnm", "share_of_atoms": 0.636, "formation_energy_eV_per_atom": -1.41, "structure_is_from": "the Materials Project"}, {"formula": "WO3", "space_group": "Pbcn", "share_of_atoms": 0.364, "formation_energy_eV_per_atom": -2.313, "structure_is_from": "the Materials Project"}], "energy_above_that_mixture_meV_per_atom": -7}, "measured": ["Measured at an unlisted temperature: a = 6.033 Å, b = 7.051 Å, c = 7.735 Å, α = 73.80°, β = 87.80° and γ = 75.30° (Journal of the Chemical Society. Dalton Transactions, Inorganic Chemistry, page 1316, 1976; COD 4027815). The relaxed volume is 1.6% smaller. In the measured cell, the relaxed fractional coordinates put the farthest atom 0.43 Å from its measured place.", "Measured: volume 13.88 Å³/atom (diffraction)."], "structure": {"cell": {"a": 6.014, "b": 7.084, "c": 7.605, "alpha": 72.56, "beta": 85.53, "gamma": 76.52}, "sites": [["Ag", "2i", 0.2215, 0.2131, 0.2452], ["Ag", "2i", 0.2236, 0.835, 0.539], ["W", "2i", 0.2253, 0.7906, 0.046], ["W", "2i", 0.2322, 0.2465, 0.7239], ["O", "2i", 0.0733, 0.7865, 0.2953], ["O", "2i", 0.1075, 0.1426, 0.0018], ["O", "2i", 0.1655, 0.5053, 0.6983], ["O", "2i", 0.277, 0.5361, 0.0684], ["O", "2i", 0.2986, 0.9017, 0.8046], ["O", "2i", 0.3424, 0.2271, 0.5052], ["O", "2i", 0.482, 0.8159, 0.1535]], "relaxed_in": "r²SCAN", "before_relaxation": {"source": "a calculated one from the Alexandria database", "space_group": "P-1", "cell": {"a": 6.222, "b": 7.244, "c": 7.719, "alpha": 72.16, "beta": 86.25, "gamma": 77.6}, "sites": [["Ag", "2i", 0.212, 0.222, 0.2431], ["Ag", "2i", 0.2211, 0.8262, 0.5492], ["W", "2i", 0.2194, 0.7972, 0.0542], ["W", "2i", 0.2364, 0.2371, 0.7249], ["O", "2i", 0.0722, 0.7867, 0.2986], ["O", "2i", 0.1098, 0.1396, 0.0026], ["O", "2i", 0.175, 0.4955, 0.6997], ["O", "2i", 0.2693, 0.5444, 0.0718], ["O", "2i", 0.2896, 0.9087, 0.8067], ["O", "2i", 0.3374, 0.2249, 0.5021], ["O", "2i", 0.4788, 0.8188, 0.157]]}}, "notes_on_the_results": {"notes": ["Through its 5 O, Ag1 shares an edge with 1 Ag, and corners with 2 Ag (Ag–O–Ag 67 to 72°) and 8 W. Through its 5 O, Ag2 shares edges with 2 Ag and 1 W, and corners with 2 Ag (Ag–O–Ag 67 to 72°) and 5 W. Through its 6 O, W1 shares edges with 3 W, and corners with 6 Ag and 1 W (W–O–W 162°). Through its 6 O, W2 shares edges with 1 Ag and 2 W, and corners with 7 Ag and 1 W (W–O–W 162°).", "No moments survive from a start with parallel spins.", "The band gap is indirect, from a point near k = (−0.4, 0.07, 0.11) to Γ. The least direct gap lies at Γ. Here k is in the reciprocal axes of the conventional cell."]}, "run_times": {"relaxation_and_ground_state": ["The learned potential PET-MAD, first guess at the structure, which DFT may not use (22 atoms): 18 s on 4 vCPUs (AMD EPYC).", "Our DFT code, r²SCAN single point, 2 runs (22 atoms): 8 s (36 k-points, spin-polarised) and 15 s (140 k-points) on 16 vCPUs (AMD EPYC).", "Our DFT code, r²SCAN single point (22 atoms, 24 k-points): 10 s on 4 vCPUs (AMD EPYC).", "Our DFT code, r²SCAN relaxation (22 atoms, 36 k-points, 7 steps): 14 s on 16 vCPUs (AMD EPYC).", "Our DFT code, r²SCAN single point with band energies, 3 runs (22 atoms, 36 k-points): from 9 s (bands at 22 k-points) to 18 s (bands at 150 k-points) on 16 vCPUs (AMD EPYC), summing to 36 s.", "Our DFT code, r²SCAN+SOC single point with band energies (22 atoms, 24 k-points, bands at 15 k-points): 17 s on 16 vCPUs (AMD EPYC).", "Together these used 26 vCPU-minutes."]}}